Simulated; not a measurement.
{"formula": "Nb2Ir2SnGe", "space_group": "Pm", "property": "relaxed structure and formation energy", "method": {"name": "r²SCAN", "program": "dft", "known_error": "On alloys and other crystals with few anions or none in our tests, it missed measured formation enthalpies by 0.05 eV per atom and volumes by 1.5% on average. Its competing phases and elements may have used any of our builds. Put on one zero, their energies agreed within 0.13 meV per atom in nine of ten, but about one magnetic run in fifty ended in another state."}, "notes": ["A learned potential took the relaxation's first steps, and DFT finished it. No distortion of lower symmetry was looked for, except any that an order of spins or orbitals brings, so the crystal may be unstable against one.", "The values with spin–orbit coupling rest on a further run, with no atom moved. All the others leave it out.", "The hull is built from a list of measured and predicted phases of these elements, in the same method. Most of those were relaxed by a learned potential and then loosely by DFT, which in a few left the potential's cell as it was.", "In our tests the cohesive energies of 22 transition metals missed by 0.4 eV per atom on average, and a compound carries its elements' errors in proportion.", "A label such as Nb1 counts that element's sites, in the structure's order.", "The formation energy is relative to bcc Nb, fcc Ir, grey Sn and diamond Ge.", "Our list of phases has no other structure of this formula, so none was compared.", "In an intermetallic compound, boride, carbide or silicide of a transition metal, the gap in r²SCAN can be too wide as well as too narrow."], "values": {"formation_energy_eV_per_atom": -0.673, "energy_above_hull_meV_per_atom": 16, "cohesive_energy_eV_per_atom": 6.38, "band_gap_eV": 0.79, "gap_is_direct": false, "least_direct_gap_eV": 1.1, "density_g_per_cm3": 11.16, "volume_Å3_per_atom": 18.89, "magnetic_order": "none", "formation_energy_with_spin_orbit_eV_per_atom": -0.669, "band_gap_with_spin_orbit_eV": 0.77, "least_direct_gap_with_spin_orbit_eV": 1.01, "dimensions_of_bonding": 3, "is_polar": true, "nearest_neighbours_Å": {"Nb–Ir": 2.55, "Ir–Ge": 2.58, "Ir–Sn": 2.65}, "neighbours": {"Nb1": "4 Ir (2 at 2.57 and 2 at 2.62 Å), 5 Ge (1 at 3.01, 2 at 3.03 and 2 at 3.04 Å) and 1 Sn at 3.08 Å", "Nb2 and Nb8": "4 Ir at 2.62 to 2.69 Å, 2 Ge at 3.02 to 3.08 Å and 4 Sn at 3.03 to 3.10 Å", "Nb3 and Nb5": "4 Ir at 2.59 to 2.79 Å, 3 Ge at 3.00 to 3.03 Å and 3 Sn at 3.07 to 3.11 Å", "Nb4 and Nb6": "4 Ir at 2.55 to 2.72 Å, 2 Sn at 3.03 to 3.05 Å and 4 Ge at 3.03 to 3.05 Å", "Nb7": "4 Ir (2 at 2.65 and 2 at 2.66 Å), 1 Ge at 3.02 Å and 5 Sn (2 at 3.05, 2 at 3.06 and 1 at 3.12 Å)", "Ir1, Ir4 and Ir6": "4 Nb at 2.55 to 2.65 Å, 3 Ge at 2.59 to 2.64 Å and 1 Sn at 2.68 to 2.71 Å", "Ir2": "4 Sn (1 at 2.65 and 3 at 2.66 Å) and 4 Nb (2 at 2.66, 1 at 2.69 and 1 at 2.72 Å)", "Ir3, Ir7 and Ir8": "4 Nb at 2.59 to 2.72 Å, 2 Ge at 2.58 to 2.61 Å and 2 Sn at 2.68 to 2.69 Å", "Ir5": "1 Ge at 2.59 Å, 4 Nb (1 at 2.62, 2 at 2.63 and 1 at 2.79 Å) and 3 Sn (2 at 2.66 and 1 at 2.68 Å)", "Sn1, Sn2, Sn3 and Sn4": "4 Ir at 2.65 to 2.71 Å and 6 Nb at 3.03 to 3.12 Å", "Ge1, Ge2, Ge3 and Ge4": "4 Ir at 2.58 to 2.64 Å and 6 Nb at 3.00 to 3.08 Å"}, "lowest_mixture_of_other_formulas": [{"formula": "NbIrGe", "space_group": "F-43m", "share_of_atoms": 0.5, "formation_energy_eV_per_atom": -0.727, "structure_is_from": "Alexandria"}, {"formula": "NbIrSn", "space_group": "F-43m", "share_of_atoms": 0.5, "formation_energy_eV_per_atom": -0.651, "structure_is_by_analogy": true}], "energy_above_that_mixture_meV_per_atom": 16}, "structure": {"cell": {"a": 10.559, "b": 4.308, "c": 10.571, "beta": 109.48}, "sites": [["Nb", "1a", 0, 0, 0], ["Nb", "1a", 0.2442, 0, 0.752], ["Nb", "1a", 0.4945, 0, 0.4897], ["Nb", "1a", 0.7496, 0, 0.2473], ["Nb", "1b", 0.1217, 0.5, 0.3664], ["Nb", "1b", 0.37, 0.5, 0.1227], ["Nb", "1b", 0.6263, 0.5, 0.8763], ["Nb", "1b", 0.8697, 0.5, 0.6218], ["Ir", "1a", 0.2433, 0, 0.9992], ["Ir", "1a", 0.4975, 0, 0.7479], ["Ir", "1a", 0.7404, 0, 0.4909], ["Ir", "1a", 0.9997, 0, 0.2433], ["Ir", "1b", 0.1199, 0.5, 0.6294], ["Ir", "1b", 0.3699, 0.5, 0.3643], ["Ir", "1b", 0.6293, 0.5, 0.1282], ["Ir", "1b", 0.878, 0.5, 0.8781], ["Sn", "1a", 0.4976, 0, 0.9995], ["Sn", "1a", 0.7478, 0, 0.7469], ["Sn", "1a", 0.9971, 0, 0.4964], ["Sn", "1b", 0.3703, 0.5, 0.6204], ["Ge", "1a", 0.247, 0, 0.2459], ["Ge", "1b", 0.1215, 0.5, 0.8748], ["Ge", "1b", 0.6215, 0.5, 0.37], ["Ge", "1b", 0.8742, 0.5, 0.1228]], "relaxed_in": "r²SCAN", "before_relaxation": {"source": "a calculated one from the Open Quantum Materials Database", "space_group": "Pm", "cell": {"a": 10.624, "b": 4.335, "c": 10.638, "beta": 109.47}, "sites": [["Nb", "1a", 0, 0, 0], ["Nb", "1a", 0.2445, 0, 0.7519], ["Nb", "1a", 0.4947, 0, 0.49], ["Nb", "1a", 0.7495, 0, 0.2475], ["Nb", "1b", 0.1218, 0.5, 0.3664], ["Nb", "1b", 0.37, 0.5, 0.1226], ["Nb", "1b", 0.6265, 0.5, 0.8765], ["Nb", "1b", 0.8701, 0.5, 0.622], ["Ir", "1a", 0.2431, 0, 0.9991], ["Ir", "1a", 0.4979, 0, 0.7482], ["Ir", "1a", 0.7406, 0, 0.491], ["Ir", "1a", 0.9995, 0, 0.2431], ["Ir", "1b", 0.1203, 0.5, 0.6294], ["Ir", "1b", 0.3701, 0.5, 0.3643], ["Ir", "1b", 0.6291, 0.5, 0.1285], ["Ir", "1b", 0.8782, 0.5, 0.8783], ["Sn", "1a", 0.4974, 0, 0.9995], ["Sn", "1a", 0.7481, 0, 0.747], ["Sn", "1a", 0.9972, 0, 0.4962], ["Sn", "1b", 0.3706, 0.5, 0.6202], ["Ge", "1a", 0.247, 0, 0.2461], ["Ge", "1b", 0.1218, 0.5, 0.8748], ["Ge", "1b", 0.6216, 0.5, 0.3704], ["Ge", "1b", 0.8739, 0.5, 0.1229]]}}, "notes_on_the_results": {"notes": ["No moments survive from a start with parallel spins.", "The band gap is indirect, from the zone-boundary point k = (0.5, 0.5, −0.5) to the zone-boundary point k = (0, 0.5, 0). The least direct gap lies at Γ. Here k is in the reciprocal axes of the conventional cell."]}, "run_times": {"relaxation_and_ground_state": ["The learned potential PET-MAD, first guess at the structure, which DFT may not use (24 atoms): 15 s on 4 vCPUs (AMD EPYC).", "r²SCAN single point, 3 runs (24 atoms): from 23 s (24 k-points, spin-polarised) to 40 s (128 k-points) on 16 vCPUs (AMD EPYC), summing to 92 s.", "r²SCAN single point (24 atoms, 24 k-points): 33 s on 4 vCPUs (AMD EPYC).", "r²SCAN relaxation (24 atoms, 48 k-points, 5 steps): 29 s on 16 vCPUs (AMD EPYC).", "r²SCAN single point with band energies, 3 runs (24 atoms, 63 k-points): from 39 s (bands at 30 k-points) to 66 s (bands at 116 k-points) on 16 vCPUs (AMD EPYC), summing to 2.8 min.", "r²SCAN+SOC single point with band energies (24 atoms, 24 k-points, bands at 12 k-points): 63 s on 16 vCPUs (AMD EPYC).", "Together these used 97 vCPU-minutes."]}}